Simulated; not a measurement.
{"formula": "CsAgV2Cl8", "space_group": "P-3", "property": "relaxed structure and formation energy", "method": {"name": "r²SCAN+U+rVV10 (U = 1 eV on V)", "program": "dft", "known_error": "On oxides and halides with a U in our tests, it missed measured formation enthalpies by 0.03 eV per atom and volumes by 2% on average. Its competing phases and elements may have used any of our builds. Put on one zero, their energies agreed within 0.13 meV per atom in nine of ten, but about one magnetic run in fifty ended in another state."}, "notes": ["A learned potential took the relaxation's first steps, and DFT finished it. No distortion of lower symmetry was looked for, except any that an order of spins or orbitals brings, so the crystal may be unstable against one.", "The hull is built from a list of measured and predicted phases of these elements, in the same method. Most of those were relaxed by a learned potential and then loosely by DFT, which in a few left the potential's cell as it was.", "The energies of the metals with a U, and of O₂, F₂ and Cl₂, each have a shift that is fitted to measured formation enthalpies.", "A label such as Cl1 counts that element's sites, in the structure's order.", "The formation energy is relative to bcc Cs, fcc Ag, V's fitted energy and Cl₂'s fitted energy.", "Our list of phases has no other structure of this formula, so none was compared.", "In our tests on five chlorides and bromides, the gap in r²SCAN with a U was up to 1.5 eV too narrow.", "r²SCAN+U+rVV10 can choose the wrong magnetic order, or give one to a crystal that really has none."], "caution": "Some of these results are doubtful; see the notes after them.", "structure": {"cell": {"a": 6.446, "c": 9.212}, "sites": [["Cs", "1a", 0, 0, 0], ["Ag", "1b", 0, 0, 0.5], ["V", "2d", "1/3", "2/3", 0.2575], ["Cl", "2d", "1/3", "2/3", 0.0153], ["Cl", "6g", -0.0036, 0.3351, 0.3246]], "relaxed_in": "r²SCAN+U+rVV10 (U = 1 eV on V)", "before_relaxation": {"source": "a calculated one from the Alexandria database", "space_group": "P-3", "cell": {"a": 6.706, "c": 9.746}, "sites": [["Cs", "1a", 0, 0, 0], ["Ag", "1b", 0, 0, 0.5], ["V", "2d", "1/3", "2/3", 0.2608], ["Cl", "2d", "1/3", "2/3", 0.0318], ["Cl", "6g", 0.0221, 0.3372, 0.3256]]}}, "values": {"formation_energy_eV_per_atom": -1.432, "energy_above_hull_meV_per_atom": 89, "band_gap_eV": 2.02, "gap_is_direct": true, "least_direct_gap_eV": 2.02, "density_g_per_cm3": 3.14, "volume_Å3_per_atom": 27.63, "magnetic_order": "ferromagnetic", "kind_of_order_is_decided_in_this_method": false, "net_moment_μB_per_formula_unit": 4.0, "dimensions_of_bonding": 3, "is_polar": false, "nearest_neighbours_Å": {"V–Cl": 2.23, "Ag–Cl": 2.71, "Cs–Cl": 3.7}, "neighbours": {"Cs": "12 Cl (6 at 3.70 and 6 at 3.72 Å) [CsCl₁₂ cuboctahedron]", "Ag": "6 Cl at 2.71 Å [AgCl₆ octahedron]", "V": "4 Cl (1 at 2.23 and 3 at 2.24 Å) [VCl₄ tetrahedron, angles 106 to 113°]", "Cl1": "1 V at 2.23 Å and 3 Cs at 3.72 Å", "Cl2": "1 V at 2.24 Å, 1 Ag at 2.71 Å (V–Cl–Ag 122°) and 1 Cs at 3.70 Å"}, "lowest_mixture_of_other_formulas": [{"formula": "VCl3", "space_group": "P-1", "share_of_atoms": 0.444, "formation_energy_eV_per_atom": -1.498, "structure_is_from": "the Materials Project"}, {"formula": "Cs3V2Cl9", "space_group": "P6_3/mmc", "share_of_atoms": 0.389, "formation_energy_eV_per_atom": -1.935, "structure_is_from": "the Materials Project"}, {"formula": "AgCl", "space_group": "Fm-3m", "share_of_atoms": 0.167, "formation_energy_eV_per_atom": -0.617, "structure_is_from": "the Materials Project"}], "energy_above_that_mixture_meV_per_atom": 89}, "notes_on_the_results": {"notes": ["The lowest orders that were compared lie within 1 meV per magnetic atom of each other, so in this method the crystal would order only below about 10 K, if at all, unless other pairs of spins couple more strongly.", "Through its 6 Cl, Ag shares corners with 6 V. Through its 4 Cl, V shares corners with 3 Ag. That count leaves out Cs.", "The magnetic order is undecided, since the lowest states are too close to rank with confidence.", "The gap depends on the order: in r²SCAN+U+rVV10 and on the same k-points, another state, with opposed spins and no net moment, has a gap that is 0.17 eV wider.", "Occupations of the d shells' natural orbitals, out of 1 for each spin, with U = 1 eV on V: V, majority 0.99 × 2, 0.24 × 3 and minority 0.19, 0.18 × 2, 0.09 × 2.", "The electrons with a U may settle in several states, and this is the lowest that a search found in this cell.", "The band gap is direct, at M. Both edges of the gap belong to the majority spin. The valence bands are as high at a point near k = (0.02, 0.32, 0.06), to within 0.01 eV. The conduction bands are as low at a point near k = (0.44, 0.1, 0.25), to within 0.01 eV. Here k is in the reciprocal axes of the conventional cell."]}, "run_times": {"relaxation_and_ground_state": ["The learned potential PET-OMat, first guess at the structure, which DFT may not use (12 atoms): 12 s on 4 vCPUs (AMD EPYC).", "r²SCAN+U+rVV10 single point, 10 runs: from 17 s (12 atoms, 24 k-points, light settings) to 45 s (24 atoms, 12 k-points, spin-polarised, light settings) on 4 vCPUs (Intel Xeon), summing to 4.8 min.", "r²SCAN+U+rVV10 single point, 6 runs (spin-polarised): from 11 s (24 atoms, 12 k-points, light settings) to 27 s (12 atoms, 150 k-points) on 16 vCPUs (Intel Xeon), summing to 2.0 min.", "r²SCAN+U+rVV10 search for the lowest filling of the orbitals, 2 runs (12 atoms, 9 k-points, spin-polarised, light settings): 41 to 88 s each on 4 vCPUs (Intel Xeon).", "r²SCAN+U+rVV10 relaxation (12 atoms, 24 k-points, spin-polarised, 6 steps): 25 s on 16 vCPUs (Intel Xeon).", "r²SCAN+U+rVV10 single point with band energies, 3 runs (12 atoms, 150 k-points, spin-polarised): from 15 s (bands at 15 k-points) to 24 s (bands at 35 k-points) on 16 vCPUs (Intel Xeon), summing to 61 s.", "Together these used 83 vCPU-minutes."]}}